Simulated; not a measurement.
{"formula": "SnSe", "space_group": "Pnma", "property": "the band gap in LAK, TASK, mTASK or HLE17, semilocal stand-ins for a hybrid", "method": {"name": "a meta-GGA made for gaps, starting from the crystal as relaxed in r²SCAN+rVV10", "program": "VASP 6.6.1", "settings": {"functional": "HLE17"}, "run_in": "HLE17", "in_general": "Each meta-GGA is self-consistent on the ground state's structure and magnetic order, without spin–orbit coupling. In our tests against measured gaps, mean errors for s–p semiconductors and wide-gap insulators were: TASK +0.1 and −0.5 eV, mTASK +0.4 and +0.5, LAK −0.2 and −2.4, HLE17 −0.3 and −1.7, and r²SCAN −0.6 and −2.5. All were low for oxides with empty d shells, and TASK averaged −0.7 in oxides and fluorides. VASP gives the levels, and our own scripts find the band edges. Any check in GPAW calls Libxc through a wrapper of our own for LAK and HLE17, and makes some of its PAW files afresh.", "caveats": ["HLE17's authors scaled its exchange and correlation empirically, partly to match semiconductors' measured band gaps, and this crystal may have been among those used."]}, "values": {"band_gap_in_HLE17_in_eV": 1.15, "excess_of_the_least_direct_gap_over_the_band_gap_in_HLE17_in_eV": 0.3}, "structure": {"cell": {"a": 11.528, "b": 4.121, "c": 4.576}, "sites": [["Sn", "4c", 0.1179, 0.25, 0.1161], ["Se", "4c", 0.3536, 0.25, 0.0145]], "relaxed_in": "r²SCAN+rVV10", "starting_structure": "a calculated one from the Materials Project"}, "notes_on_the_results": {"notes": ["Band gap in HLE17, by VASP, on the structure that r²SCAN+rVV10 gave: 1.15 eV, indirect, from a point near k = (0, 0, 0.34) to a point near k = (0, 0.35, 0). The least direct gap is 1.45 eV, at a point near k = (0, 0.33, 0). Here k is in the reciprocal axes of the conventional cell.", "Band gap in r²SCAN+rVV10 itself, by our DFT code in the ground state: 0.87 eV, indirect, from a point near k = (0, 0, 0.33) to a point near k = (0, 0.32, 0)."]}, "run_times": {"this_calculation": ["VASP, HLE17 ground state and band-edge search (8 atoms, 48 k-points): 6.0 min on 16 vCPUs (AMD EPYC)."]}}